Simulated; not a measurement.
{"formula": "CuSbS2", "space_group": "Pnma", "property": "relaxed structure and formation energy", "method": {"name": "r²SCAN+rVV10", "program": "dft", "known_error": "On layered crystals in our tests, it missed measured formation enthalpies by 0.08 eV per atom and volumes by 1.9% on average. Its competing phases and elements may have used any of our builds. Put on one zero, their energies agreed within 0.13 meV per atom in nine of ten, but about one magnetic run in fifty ended in another state."}, "notes": ["A learned potential took the relaxation's first steps, and DFT finished it. No distortion of lower symmetry was looked for, except any that an order of spins or orbitals brings, so the crystal may be unstable against one.", "The values with spin–orbit coupling rest on a further run, with no atom moved. All the others leave it out.", "The hull is built from a list of measured and predicted phases of these elements, in the same method. Most of those were relaxed by a learned potential and then loosely by DFT, which in a few left the potential's cell as it was.", "In our tests the cohesive energies of 22 transition metals missed by 0.4 eV per atom on average, and a compound carries its elements' errors in proportion.", "A label such as S1 counts that element's sites, in the structure's order.", "A crystal with this formula and space group has been made, but this one began from another, predicted structure, and needn't have the same arrangement of atoms.", "The formation energy is relative to fcc Cu, rhombohedral Sb and orthorhombic S₈.", "r²SCAN+rVV10 puts Cu's and Ag's filled d levels too high, so such a compound's gap is typically 0.6 to 1.1 eV too narrow, and can close."], "caution": "Some of these results are doubtful; see the notes after them.", "values": {"formation_energy_eV_per_atom": -0.231, "energy_above_hull_meV_per_atom": 99, "cohesive_energy_eV_per_atom": 3.5, "band_gap_eV": 0.96, "gap_is_direct": false, "least_direct_gap_eV": 1.0, "density_g_per_cm3": 4.66, "volume_Å3_per_atom": 22.24, "magnetic_order": "none", "formation_energy_with_spin_orbit_eV_per_atom": -0.225, "band_gap_with_spin_orbit_eV": 0.92, "least_direct_gap_with_spin_orbit_eV": 0.95, "dimensions_of_bonding": 2, "is_polar": false, "nearest_neighbours_Å": {"Cu–S": 2.25, "Sb–S": 2.57}, "neighbours": {"Cu": "4 S (1 at 2.25, 1 at 2.28 and 2 at 2.43 Å) and 2 Cu at 2.51 Å [CuS₄ tetrahedron, angles 99 to 121°]", "Sb": "6 S (3 at 2.57 to 2.61 and 3 at 2.95 to 3.18 Å)", "S1": "3 Cu (1 at 2.25 and 2 at 2.43 Å) and 3 Sb (1 at 2.57 and 2 at 2.95 Å)", "S2": "1 Cu at 2.28 Å and 3 Sb (2 at 2.61 and 1 at 3.18 Å)"}, "shortest_distances_of_other_pairs_Å": {"Cu–Sb": 3.4, "Sb–Sb": 3.86}, "lowest_mixture_of_other_formulas": [{"formula": "Cu9Sb4S12", "space_group": "R3", "share_of_atoms": 0.694, "formation_energy_eV_per_atom": -0.347, "structure_is_by_analogy": true}, {"formula": "Sb2S3", "space_group": "Pnma", "share_of_atoms": 0.278, "formation_energy_eV_per_atom": -0.319, "structure_is_from": "the Materials Project"}, {"formula": "Sb", "share_of_atoms": 0.028}], "energy_above_that_mixture_meV_per_atom": 99}, "measured": ["Measured: band gap 1.5 eV (direct, p-type).", "Measured: density 4.959 g/cm³ (chalcostibite, natural mineral, specific gravity).", "Measured: density 4.95 g/cm³ (chalcostibite, natural mineral).", "Measured: formation enthalpy -119 kJ/mol (298 K, EMF).", "Measured: formation enthalpy -0.3288 eV/atom (powder, 298 K, EMF with a Cu+ solid electrolyte).", "Measured: formation enthalpy -126.9 kJ/mol, or -0.3288 eV/atom (powder, 298 K, EMF with a Cu+ solid electrolyte).", "Measured: optical gap 1.5 eV (surface oxidised to antimony oxide, optical measurements).", "Measured: smallest direct gap 1.6 eV (300 K, optical absorption).", "Measured: smallest direct gap 1.45 eV (powder, diffuse reflectance).", "Measured: volume 20.69 Å³/atom (diffraction)."], "structure": {"cell": {"a": 14.874, "b": 3.859, "c": 6.198}, "sites": [["Cu", "4c", 0.0408, 0.25, 0.0852], ["Sb", "4c", 0.37, 0.25, 0.9823], ["S", "4c", 0.0196, 0.25, 0.7254], ["S", "4c", 0.1822, 0.25, 0.2279]], "relaxed_in": "r²SCAN+rVV10", "before_relaxation": {"source": "a calculated one from the Alexandria database", "space_group": "Pnma", "cell": {"a": 14.737, "b": 3.921, "c": 6.331}, "sites": [["Cu", "4c", 0.0428, 0.25, 0.0847], ["Sb", "4c", 0.37, 0.25, 0.9805], ["S", "4c", 0.0222, 0.25, 0.7282], ["S", "4c", 0.1846, 0.25, 0.2326]]}}, "notes_on_the_results": {"notes": ["In a separate calculation of its elastic constants at 0 K, a strain lowered the structure's energy, so it came out mechanically unstable. These values are for it undistorted.", "Through its 4 S, Cu shares edges with 2 Cu and 3 Sb, and corners with 2 Cu (Cu–S–Cu 105°) and 6 Sb. Through its 6 S, Sb shares edges with 3 Cu and 4 Sb, and corners with 6 Cu and 4 Sb (Sb–S–Sb 123°).", "The strongest bonds, judged by their lengths, form layers, and the shortest contact between those is Sb–S at 3.18 Å.", "Another structure of this formula, a measured one (COD 9009503) in space group Pnma too but with its atoms arranged differently, lies 97 meV per atom below the crystal. That structure has a formation energy of −0.327 eV per atom and 20.5 Å³ per atom, and is listed with 16 atoms in its primitive cell. On its own mesh of k-points, that structure's gap is 1.0 eV in r²SCAN+rVV10.", "No moments survive from a start with parallel spins.", "The band gap is indirect, from a point near k = (0.32, 0, 0) to Γ. At their nearest, the two edges' k-points lie 0.13 Å⁻¹ apart. The least direct gap lies at a point near k = (0.18, 0, 0). Here k is in the reciprocal axes of the conventional cell."]}, "run_times": {"relaxation_and_ground_state": ["The learned potential PET-MAD, first guess at the structure, which DFT may not use (16 atoms): 12 s on 4 vCPUs (AMD EPYC).", "r²SCAN+rVV10 single point, 2 runs (16 atoms): 10 s (16 k-points) and 26 s (24 k-points, spin-polarised) on 4 vCPUs (AMD EPYC).", "r²SCAN+rVV10 relaxation, 2 runs (16 atoms): 13 s (112 k-points, 2 steps) and 27 s (48 k-points, 10 steps) on 16 vCPUs (AMD EPYC).", "r²SCAN+rVV10 single point with band energies, 3 runs (16 atoms, 24 k-points): from 7 s (bands at 30 k-points) to 11 s (bands at 57 k-points) on 16 vCPUs (AMD EPYC), summing to 27 s.", "r²SCAN+rVV10+SOC single point with band energies (16 atoms, 16 k-points, bands at 16 k-points): 17 s on 16 vCPUs (AMD EPYC).", "Together these used 26 vCPU-minutes."]}}